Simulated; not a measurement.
{"series": "A free film of a compound in the phase polar orthorhombic (Pca2₁) with (111) faces, 5 layers of cations thick, at its crystal's own lattice, with 1 × (H2O taken up) on each face of the cell", "what_changes": "the compound", "about": "These values are gathered from the members' own records, and the series may have further members that aren't given here. A pair of members is compared in the methods that have both. The methods disagree on it if two put it in opposite orders, each by more than any stated margin, and it's otherwise too close to tell if one is within that margin. Signs are counted likewise. A percentage is null where the mean size is within the margin. Agreement between methods doesn't show that they're right.", "quantities": [{"quantity": "the film's energy over the compound's usual crystal, against free H2O at 0 K, in meV per cation", "methods_and_checks": ["Single points, in VASP unless another code is named, on r²SCAN+rVV10 structures that the learned potential PET-MAD searched, at 0 K with static nuclei. One-shot HSE06 is HSE06's energy and levels on r²SCAN+rVV10's orbitals, without self-consistency. r²SCAN+rVV10's adsorption energies of water, with no vibrations, against 10 heats measured on oxides' powders: 39% off on average (our mark is 25%), and 10 are too large in size; the changes between them are 59% off (mark 50%), and 26 of 33 go the right way. This missed our marks. r²SCAN+rVV10's adsorption energies of water and ammonia, with no vibrations, against 6 from thermal desorption off single faces of TiO2 and MgO: 24% off on average (our mark is 25%), and 5 are too large in size; the changes between them are 40% off (mark 50%), and 6 of 6 go the right way. This met our marks. r²SCAN+rVV10's surface energies with water, against 7 measured on powders: 62% off on average (our mark is 25%), and 0 are too large in size; the changes between them are 92% off (mark 50%), and 13 of 17 go the right way. This missed our marks. A search with twice the effort, from another seed, found a lower form, by over 0.02 J/m², in 3 of 34 films with an ending or moved ions that keep their phase. The largest gain was 0.09 J/m², or 8% of their mean surface energy. The records give the forms so found, but a film with no such start may have missed as much."], "members": [{"member": "HfO2", "note": "Its faces have over 11 μC/cm² of uncancelled charge.", "r²SCAN+rVV10": 361.8, "r²SCAN": 319.6, "PBEsol": 296.7, "LDA": 311.1, "one-shot HSE06": 304.9}, {"member": "ZrO2", "note": "A film that we count as having left this phase is 0.04 J/m² lower in r²SCAN+rVV10. Its faces have over 11 μC/cm² of uncancelled charge.", "r²SCAN+rVV10": 321.6, "r²SCAN": 281.8, "PBEsol": 268.6, "LDA": 282.2, "one-shot HSE06": 276.3}, {"member": "Hf0.5Zr0.5O2", "note": "Its faces have over 11 μC/cm² of uncancelled charge.", "r²SCAN+rVV10": 337.6, "r²SCAN": 296.6, "PBEsol": 279.1, "LDA": 292.7, "one-shot HSE06": 287.7}], "agreement": {"margin": 3.0, "all methods": {"on_each_member's_sign": {"agree": 3, "disagree": 0}, "on_each_pair's_order": {"agree": 3, "disagree": 0}}, "r²SCAN against r²SCAN+rVV10": {"on_each_member's_sign": {"agree": 3, "disagree": 0}, "on_each_pair's_order": {"agree": 3, "disagree": 0}, "mean_difference": -41.0, "mean_absolute_difference_as_percent_of_the_mean_size": 12.0, "mean_absolute_difference_in_changes_between_members_as_percent_of_their_mean_size": 6.0}, "PBEsol against r²SCAN+rVV10": {"on_each_member's_sign": {"agree": 3, "disagree": 0}, "on_each_pair's_order": {"agree": 3, "disagree": 0}, "mean_difference": -58.9, "mean_absolute_difference_as_percent_of_the_mean_size": 17.3, "mean_absolute_difference_in_changes_between_members_as_percent_of_their_mean_size": 30.1}, "LDA against r²SCAN+rVV10": {"on_each_member's_sign": {"agree": 3, "disagree": 0}, "on_each_pair's_order": {"agree": 3, "disagree": 0}, "mean_difference": -45.0, "mean_absolute_difference_as_percent_of_the_mean_size": 13.2, "mean_absolute_difference_in_changes_between_members_as_percent_of_their_mean_size": 28.1}, "one-shot HSE06 against r²SCAN+rVV10": {"on_each_member's_sign": {"agree": 3, "disagree": 0}, "on_each_pair's_order": {"agree": 3, "disagree": 0}, "mean_difference": -50.7, "mean_absolute_difference_as_percent_of_the_mean_size": 14.9, "mean_absolute_difference_in_changes_between_members_as_percent_of_their_mean_size": 28.9}}}, {"quantity": "the film's gap, in eV", "methods_and_checks": ["Single points, in VASP unless another code is named, on r²SCAN+rVV10 structures that the learned potential PET-MAD searched, at 0 K with static nuclei. One-shot HSE06 is HSE06's energy and levels on r²SCAN+rVV10's orbitals, without self-consistency. The crystals' ionisation energies in HSE06, one-shot or self-consistent, against 9 from photoemission on oxides and GaN: 7% off on average (our mark is 10%), and 3 are too large in size; the changes between them are 71% off (mark 50%), and 24 of 27 go the right way. This missed our marks. A search with twice the effort, from another seed, found a lower form, by over 0.02 J/m², in 3 of 34 films with an ending or moved ions that keep their phase. The largest gain was 0.09 J/m², or 8% of their mean surface energy. The records give the forms so found, but a film with no such start may have missed as much. With hydrogen on the faces, the levels depend on which of several nearly tied arrangements is lowest. In 33 of our first 94 watered films with several forms, those within 0.1 eV of each other differed by over 0.5 eV in the vacuum's step, and by up to 1.9 eV, or 30% of an ionisation energy. One-shot gaps are wider than self-consistent ones by 10% in TiO2, 32% in CeO2, and within 5% of them in our other compounds that had both."], "members": [{"member": "HfO2", "note": "Its faces have over 11 μC/cm² of uncancelled charge.", "r²SCAN+rVV10": 3.36, "one-shot HSE06": 4.6}, {"member": "ZrO2", "note": "A film that we count as having left this phase is 0.04 J/m² lower in r²SCAN+rVV10. Its faces have over 11 μC/cm² of uncancelled charge.", "r²SCAN+rVV10": 3.33, "one-shot HSE06": 4.55}, {"member": "Hf0.5Zr0.5O2", "note": "Its faces have over 11 μC/cm² of uncancelled charge.", "r²SCAN+rVV10": 3.27, "one-shot HSE06": 4.5}], "agreement": {"margin": 0.05, "one-shot HSE06 against r²SCAN+rVV10": {"on_each_member's_sign": {"agree": 3, "disagree": 0}, "on_each_pair's_order": {"agree": 1, "disagree": 0, "too_close_to_tell": 2}, "mean_difference": 1.23, "mean_absolute_difference_as_percent_of_the_mean_size": 37.0, "mean_absolute_difference_in_changes_between_members_as_percent_of_their_mean_size": 22.2}}}, {"quantity": "the energy of the change from the bare film, against free H2O at 0 K, in eV for each (H2O taken up)", "methods_and_checks": ["Single points, in VASP unless another code is named, on r²SCAN+rVV10 structures that the learned potential PET-MAD searched, at 0 K with static nuclei. One-shot HSE06 is HSE06's energy and levels on r²SCAN+rVV10's orbitals, without self-consistency. r²SCAN+rVV10's adsorption energies of water, with no vibrations, against 10 heats measured on oxides' powders: 39% off on average (our mark is 25%), and 10 are too large in size; the changes between them are 59% off (mark 50%), and 26 of 33 go the right way. This missed our marks. r²SCAN+rVV10's adsorption energies of water and ammonia, with no vibrations, against 6 from thermal desorption off single faces of TiO2 and MgO: 24% off on average (our mark is 25%), and 5 are too large in size; the changes between them are 40% off (mark 50%), and 6 of 6 go the right way. This met our marks. r²SCAN+rVV10's surface energies with water, against 7 measured on powders: 62% off on average (our mark is 25%), and 0 are too large in size; the changes between them are 92% off (mark 50%), and 13 of 17 go the right way. This missed our marks. A search with twice the effort, from another seed, found a lower form, by over 0.02 J/m², in 3 of 34 films with an ending or moved ions that keep their phase. The largest gain was 0.09 J/m², or 8% of their mean surface energy. The records give the forms so found, but a film with no such start may have missed as much."], "members": [{"member": "HfO2", "note": "Its faces have over 11 μC/cm² of uncancelled charge.", "r²SCAN+rVV10": -1.772, "r²SCAN": -1.631, "PBEsol": -1.62, "LDA": -2.053, "one-shot HSE06": -1.473}, {"member": "ZrO2", "note": "A film that we count as having left this phase is 0.04 J/m² lower in r²SCAN+rVV10. Its faces have over 11 μC/cm² of uncancelled charge.", "r²SCAN+rVV10": -1.669, "r²SCAN": -1.533, "PBEsol": -1.525, "LDA": -1.96, "one-shot HSE06": -1.417}, {"member": "Hf0.5Zr0.5O2", "note": "Its faces have over 11 μC/cm² of uncancelled charge.", "r²SCAN+rVV10": -1.721, "r²SCAN": -1.585, "PBEsol": -1.587, "LDA": -2.011, "one-shot HSE06": -1.453}], "agreement": {"margin": 0.03, "all methods": {"on_each_member's_sign": {"agree": 3, "disagree": 0}, "on_each_pair's_order": {"agree": 2, "disagree": 0, "too_close_to_tell": 1}}, "r²SCAN against r²SCAN+rVV10": {"on_each_member's_sign": {"agree": 3, "disagree": 0}, "on_each_pair's_order": {"agree": 3, "disagree": 0}, "mean_difference": 0.138, "mean_absolute_difference_as_percent_of_the_mean_size": 8.0, "mean_absolute_difference_in_changes_between_members_as_percent_of_their_mean_size": 4.9}, "PBEsol against r²SCAN+rVV10": {"on_each_member's_sign": {"agree": 3, "disagree": 0}, "on_each_pair's_order": {"agree": 3, "disagree": 0}, "mean_difference": 0.143, "mean_absolute_difference_as_percent_of_the_mean_size": 8.3, "mean_absolute_difference_in_changes_between_members_as_percent_of_their_mean_size": 17.5}, "LDA against r²SCAN+rVV10": {"on_each_member's_sign": {"agree": 3, "disagree": 0}, "on_each_pair's_order": {"agree": 3, "disagree": 0}, "mean_difference": -0.287, "mean_absolute_difference_as_percent_of_the_mean_size": 16.7, "mean_absolute_difference_in_changes_between_members_as_percent_of_their_mean_size": 9.7}, "one-shot HSE06 against r²SCAN+rVV10": {"on_each_member's_sign": {"agree": 3, "disagree": 0}, "on_each_pair's_order": {"agree": 2, "disagree": 0, "too_close_to_tell": 1}, "mean_difference": 0.273, "mean_absolute_difference_as_percent_of_the_mean_size": 15.9, "mean_absolute_difference_in_changes_between_members_as_percent_of_their_mean_size": 45.6}}}, {"quantity": "the vacuum's level beside the polarisation's negative face, over that beside its positive one, in eV", "methods_and_checks": ["Single points, in VASP unless another code is named, on r²SCAN+rVV10 structures that the learned potential PET-MAD searched, at 0 K with static nuclei. One-shot HSE06 is HSE06's energy and levels on r²SCAN+rVV10's orbitals, without self-consistency. It hasn't been checked against measurements. A search with twice the effort, from another seed, found a lower form, by over 0.02 J/m², in 3 of 34 films with an ending or moved ions that keep their phase. The largest gain was 0.09 J/m², or 8% of their mean surface energy. The records give the forms so found, but a film with no such start may have missed as much. With hydrogen on the faces, the levels depend on which of several nearly tied arrangements is lowest. In 33 of our first 94 watered films with several forms, those within 0.1 eV of each other differed by over 0.5 eV in the vacuum's step, and by up to 1.9 eV, or 30% of an ionisation energy."], "members": [{"member": "HfO2", "note": "Its faces have over 11 μC/cm² of uncancelled charge.", "r²SCAN+rVV10": 2.06, "r²SCAN": 2.06, "PBEsol": 1.89, "LDA": 1.88}, {"member": "ZrO2", "note": "A film that we count as having left this phase is 0.04 J/m² lower in r²SCAN+rVV10. Its faces have over 11 μC/cm² of uncancelled charge.", "r²SCAN+rVV10": 1.55, "r²SCAN": 1.55, "PBEsol": 1.42, "LDA": 1.44}, {"member": "Hf0.5Zr0.5O2", "note": "Its faces have over 11 μC/cm² of uncancelled charge.", "r²SCAN+rVV10": 1.74, "r²SCAN": 1.74, "PBEsol": 1.6, "LDA": 1.61}], "agreement": {"margin": 0.05, "all methods": {"on_each_member's_sign": {"agree": 3, "disagree": 0}, "on_each_pair's_order": {"agree": 3, "disagree": 0}}, "r²SCAN against r²SCAN+rVV10": {"on_each_member's_sign": {"agree": 3, "disagree": 0}, "on_each_pair's_order": {"agree": 3, "disagree": 0}, "mean_difference": 0.0, "mean_absolute_difference_as_percent_of_the_mean_size": 0.0, "mean_absolute_difference_in_changes_between_members_as_percent_of_their_mean_size": 0.0}, "PBEsol against r²SCAN+rVV10": {"on_each_member's_sign": {"agree": 3, "disagree": 0}, "on_each_pair's_order": {"agree": 3, "disagree": 0}, "mean_difference": -0.147, "mean_absolute_difference_as_percent_of_the_mean_size": 8.2, "mean_absolute_difference_in_changes_between_members_as_percent_of_their_mean_size": 7.8}, "LDA against r²SCAN+rVV10": {"on_each_member's_sign": {"agree": 3, "disagree": 0}, "on_each_pair's_order": {"agree": 3, "disagree": 0}, "mean_difference": -0.14, "mean_absolute_difference_as_percent_of_the_mean_size": 7.9, "mean_absolute_difference_in_changes_between_members_as_percent_of_their_mean_size": 13.7}}}, {"quantity": "the polar shift in the film's middle, as a percentage of the crystal's", "methods_and_checks": ["Single points, in VASP unless another code is named, on r²SCAN+rVV10 structures that the learned potential PET-MAD searched, at 0 K with static nuclei. One-shot HSE06 is HSE06's energy and levels on r²SCAN+rVV10's orbitals, without self-consistency. It hasn't been checked against measurements. A search with twice the effort, from another seed, found a lower form, by over 0.02 J/m², in 3 of 34 films with an ending or moved ions that keep their phase. The largest gain was 0.09 J/m², or 8% of their mean surface energy. The records give the forms so found, but a film with no such start may have missed as much. With hydrogen on the faces, the levels depend on which of several nearly tied arrangements is lowest. In 33 of our first 94 watered films with several forms, those within 0.1 eV of each other differed by over 0.5 eV in the vacuum's step, and by up to 1.9 eV, or 30% of an ionisation energy."], "members": [{"member": "HfO2", "note": "Its faces have over 11 μC/cm² of uncancelled charge.", "r²SCAN+rVV10": 71.0}, {"member": "ZrO2", "note": "A film that we count as having left this phase is 0.04 J/m² lower in r²SCAN+rVV10. Its faces have over 11 μC/cm² of uncancelled charge.", "r²SCAN+rVV10": 65.0}, {"member": "Hf0.5Zr0.5O2", "note": "Its faces have over 11 μC/cm² of uncancelled charge.", "r²SCAN+rVV10": 71.0}]}]}